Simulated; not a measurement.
{"formula": "InCr5Se8", "space_group": "Cm", "property": "relaxed structure and formation energy", "method": {"name": "r²SCAN", "program": "dft", "known_error": "On compounds other than oxides and halides in our tests, it missed measured formation enthalpies by 0.06 eV per atom and volumes by 1.6% on average. Its competing phases and elements may have used any of our builds. Put on one zero, their energies agreed within 0.13 meV per atom in nine of ten, but about one magnetic run in fifty ended in another state."}, "notes": ["A learned potential took the relaxation's first steps, and DFT finished it. No distortion of lower symmetry was looked for, except any that an order of spins or orbitals brings, so the crystal may be unstable against one.", "The hull is built from a list of measured and predicted phases of these elements, in the same method. Most of those were relaxed by a learned potential and then loosely by DFT, which in a few left the potential's cell as it was.", "In our tests the cohesive energies of 22 transition metals missed by 0.4 eV per atom on average, and a compound carries its elements' errors in proportion.", "A label such as Cr1 counts that element's sites, in the structure's order.", "r²SCAN can choose the wrong magnetic order, or give one to a crystal that really has none."], "caution": "Some of these results are doubtful; see the notes after them.", "values": {"formation_energy_eV_per_atom": -0.794, "energy_above_hull_meV_per_atom": 15, "cohesive_energy_eV_per_atom": 3.65, "band_gap_eV": 0.43, "gap_is_direct": false, "least_direct_gap_eV": 0.64, "density_g_per_cm3": 5.48, "volume_Å3_per_atom": 21.8, "magnetic_order": "ferromagnetic", "kind_of_order_is_decided_in_this_method": true, "net_moment_μB_per_formula_unit": 15.0, "dimensions_of_bonding": 3, "is_polar": true, "nearest_neighbours_Å": {"Cr–Se": 2.48, "In–Se": 3.26}, "neighbours": {"In": "7 Se at 3.26 to 3.68 Å and 2 In at 3.66 Å [1 more Se at 4.13 Å]", "Cr1, Cr2, Cr4 and Cr5": "6 Se at 2.48 to 2.66 Å [CrSe₆ octahedron, angles 84 to 98°]", "Cr3": "6 Se at 2.50 to 2.56 Å [CrSe₆ octahedron, angles 86 to 94°]", "Se1": "4 Cr (2 at 2.51, 1 at 2.52 and 1 at 2.57 Å) and 1 In at 3.58 Å", "Se2 and Se7": "5 Cr at 2.55 to 2.66 Å", "Se3": "3 Cr (1 at 2.48 and 2 at 2.49 Å)", "Se4 and Se5": "3 Cr at 2.49 to 2.56 Å and 2 In at 3.31 to 3.68 Å", "Se6": "3 Cr at 2.51 Å and 2 In at 3.26 Å", "Se8": "4 Cr (2 at 2.50, 1 at 2.51 and 1 at 2.55 Å)"}, "shortest_distances_of_other_pairs_Å": {"Cr–Cr": 3.14}, "lowest_mixture_of_other_formulas": [{"formula": "Cr3Se4", "space_group": "C2/m", "share_of_atoms": 0.5, "formation_energy_eV_per_atom": -0.826, "structure_is_from": "the Materials Project"}, {"formula": "Cr2Se3", "space_group": "R-3", "share_of_atoms": 0.357, "formation_energy_eV_per_atom": -0.834, "structure_is_from": "the Materials Project"}, {"formula": "InSe", "space_group": "P6_3/mmc", "share_of_atoms": 0.143, "formation_energy_eV_per_atom": -0.682, "structure_is_from": "the Materials Project"}], "energy_above_that_mixture_meV_per_atom": 15}, "structure": {"cell": {"a": 19.065, "b": 3.656, "c": 9.079, "beta": 105.31}, "sites": [["In", "2a", 0, 0, 0], ["Cr", "2a", 0.1276, 0, 0.4666], ["Cr", "2a", 0.1737, 0, 0.8247], ["Cr", "2a", 0.4682, 0, 0.4909], ["Cr", "2a", 0.7649, 0, 0.1588], ["Cr", "2a", 0.8127, 0, 0.5198], ["Se", "2a", 0.045, 0, 0.6417], ["Se", "2a", 0.2318, 0, 0.3382], ["Se", "2a", 0.2973, 0, 0.0021], ["Se", "2a", 0.3867, 0, 0.6706], ["Se", "2a", 0.5531, 0, 0.314], ["Se", "2a", 0.6394, 0, 0.9819], ["Se", "2a", 0.7078, 0, 0.6492], ["Se", "2a", 0.8924, 0, 0.3397]], "relaxed_in": "r²SCAN", "before_relaxation": {"source": "a guess, made by putting other elements into another crystal's structure, and relaxing or resizing it with learned potentials", "space_group": "Cm", "cell": {"a": 19.039, "b": 3.663, "c": 9.108, "beta": 105.33}, "sites": [["In", "2a", 0, 0, 0], ["Cr", "2a", 0.126, 0, 0.4766], ["Cr", "2a", 0.1721, 0, 0.8333], ["Cr", "2a", 0.4665, 0, 0.5005], ["Cr", "2a", 0.7629, 0, 0.1687], ["Cr", "2a", 0.8106, 0, 0.5292], ["Se", "2a", 0.043, 0, 0.652], ["Se", "2a", 0.23, 0, 0.3485], ["Se", "2a", 0.2953, 0, 0.0131], ["Se", "2a", 0.3842, 0, 0.6793], ["Se", "2a", 0.5518, 0, 0.3248], ["Se", "2a", 0.6374, 0, 0.9898], ["Se", "2a", 0.7062, 0, 0.6596], ["Se", "2a", 0.8904, 0, 0.3502]]}}, "notes_on_the_results": {"notes": ["Through its 7 Se, In shares faces with 2 In and 1 Cr, edges with 4 Cr, and corners with 11 Cr. Through its 6 Se, each Cr shares faces with 0 to 1 In and 0 to 1 Cr, edges with 0 to 2 In and 4 to 6 Cr, and corners with 2 to 3 In and 4 to 6 Cr (Cr–Se–Cr 129 to 132°).", "The formation energy is relative to tetragonal In, antiferromagnetic bcc Cr and trigonal Se.", "Another structure of this formula, one from the Materials Project in space group C2/m, lies 2 meV per atom above the crystal, which counts as a tie, and has nearly the same volume.", "The relaxed crystal is itself among the listed phases, one built by analogy with a form of InCr₅S₈.", "The gap depends on the magnetic order: on the k-points of the final runs in r²SCAN, an order with opposed spins at +3.2 meV per Cr has a gap about 0.4 eV wider than the given order's.", "The band gap is indirect, from the zone-boundary point k = (1, 0, −0.5) to a point near k = (0.99, 0.46, −0.5). Both edges of the gap belong to the majority spin. The least direct gap within one spin lies at a point near k = (0, 0.15, 0). Here k is in the reciprocal axes of the conventional cell.", "Without a U, the gap in r²SCAN of a compound with moments on an open d shell can be several times too narrow."]}, "run_times": {"relaxation_and_ground_state": ["The learned potential PET-OMat, first guess at the structure, which DFT may not use (14 atoms): 7 s on 4 vCPUs (Intel Xeon).", "r²SCAN single point, 2 runs (14 atoms): 25 s (40 k-points, spin-polarised) and 26 s (80 k-points, light settings) on 4 vCPUs (AMD EPYC).", "r²SCAN single point, 45 runs (spin-polarised): from 14 s (14 atoms, 80 k-points, light settings) to 3.3 min (56 atoms, 48 k-points, light settings) on 16 vCPUs (AMD EPYC), summing to 24 min.", "r²SCAN relaxation, 7 runs (spin-polarised): from 34 s (14 atoms, 144 k-points, 2 steps) to 2.1 min (28 atoms, 45 k-points, 7 steps) on 16 vCPUs (AMD EPYC), summing to 7.9 min.", "r²SCAN single point with band energies, 3 runs (14 atoms, 160 k-points, spin-polarised): from 48 s (bands at 15 k-points) to 89 s (bands at 148 k-points) on 16 vCPUs (AMD EPYC), summing to 3.3 min.", "Together these used 9.3 vCPU-hours."]}}